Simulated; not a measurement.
{"formula": "C8H16CuF6N4O4V", "space_group": "P2/c", "property": "magnetic ground state among collinear orders", "method": {"name": "r²SCAN+rVV10", "program": "dft", "known_error": "On insulators without a U in our tests, it told rightly whether a magnet has a net moment or is an antiferromagnet in 124 of 135, missed measured ordered moments by 0.4 μB on average, and gave an order to 9 of 22 that really have none. Its competing phases and elements may have used any of our builds. Put on one zero, their energies agreed within 0.13 meV per atom in nine of ten, but about one magnetic run in fifty ended in another state."}, "notes": ["The moments are spins alone, and a site's is that within a sphere whose radius is about 0.4 of its atom's shortest bond.", "A label such as N1 counts that element's sites, in the structure's order.", "Without a U, the gap in r²SCAN+rVV10 of a compound with moments on an open d shell can be several times too narrow."], "caution": "Some of these results are doubtful; see the notes after them.", "values": {"magnetic_order": "antiferromagnetic", "kind_of_order_is_decided_in_this_method": false, "net_moment_μB_per_formula_unit": 0.0, "site_moments_μB": {"N1": [0.06, -0.06], "N2": [0.06, -0.06], "Cu": [0.65, -0.65], "V": [0.78, -0.78]}, "list_of_orders": [{"order": "the ground state's order (spins opposed in all of the Cu–V pairs at 4.14 Å, all of the Cu–Cu pairs at 6.84 Å and all of the V–V pairs at 6.84 Å)", "energy_meV_per_magnetic_atom": -3.1}, {"order": "spins opposed in half of the Cu–V pairs at 4.14 Å, all of the Cu–Cu pairs at 6.84 Å and all of the V–V pairs at 6.84 Å", "energy_meV_per_magnetic_atom": -2.5}, {"order": "spins opposed in half of the Cu–V pairs at 4.14 Å, all of the Cu–Cu pairs at 6.84 Å and none of the V–V pairs at 6.84 Å", "energy_meV_per_magnetic_atom": -2.5}, {"order": "Cu opposed to V (spins opposed in all of the Cu–V pairs at 4.14 Å, none of the Cu–Cu pairs at 6.84 Å and none of the V–V pairs at 6.84 Å)", "energy_meV_per_magnetic_atom": -1.2}, {"order": "parallel spins", "energy_meV_per_magnetic_atom": 0}]}, "structure": {"cell": {"a": 8.31, "b": 9.718, "c": 9.62, "beta": 91.9}, "sites": [["N", "4g", 0.0016, 0.1007, 0.1016], ["N", "4g", 0.0036, 0.3974, 0.1002], ["H", "4g", 0.1626, 0.2955, 0.5305], ["H", "4g", 0.1694, 0.4773, 0.7081], ["H", "4g", 0.1851, 0.0084, 0.8116], ["H", "4g", 0.1877, 0.19, 0.9941], ["H", "4g", 0.371, 0.0689, 0.666], ["H", "4g", 0.3717, 0.3512, 0.9502], ["H", "4g", 0.3766, 0.1671, 0.545], ["H", "4g", 0.3803, 0.4709, 0.8478], ["Cu", "2e", 0, 0.2503, 0.25], ["V", "2f", 0.5, 0.2344, 0.25], ["C", "4g", 0.0893, 0.3865, 0.5152], ["C", "4g", 0.0931, 0.4891, 0.6155], ["C", "4g", 0.1014, 0.0047, 0.8952], ["C", "4g", 0.1029, 0.1058, 0.9968], ["O", "4g", 0.3024, 0.131, 0.6115], ["O", "4g", 0.3041, 0.4117, 0.8936], ["F", "2f", 0.5, 0.0423, 0.25], ["F", "2f", 0.5, 0.425, 0.25], ["F", "4g", 0.2786, 0.2359, 0.266], ["F", "4g", 0.4679, 0.2304, 0.0614]], "relaxed_in": "r²SCAN+rVV10", "starting_structure": "a measured one from the Crystallography Open Database"}, "ground_state": {"method": "r²SCAN+rVV10", "program": "dft", "energy_above_hull_meV_per_atom": 207}, "notes_on_the_results": {"notes": ["By their coarse meshes of k-points, the list's energies can be several meV off.", "The crystal's relaxation began in space group P4/nbm with 80 atoms in the primitive cell, and didn't keep that symmetry.", "The magnetic order is undecided, since the lowest states are too close to rank with confidence. One of them has a net moment of 1.0 μB per formula unit, and the values are for another. Spins are opposed in all of the Cu–V pairs at 4.16 Å. The spins form alternating (1 0 −1) layers, 3.2 Å apart. In the usual tetragonal axes of the undistorted crystal, they are (101) layers. The pairs that F bridges at over 140° are Cu–F–V at 4.16 Å (171°), all opposed.", "This is the lowest state found from 13 collinear starts. The list's distances and energies, per Cu or V atom, are from rougher runs with fewer k-points, on the structure to which parallel spins first relaxed. With the two compared states relaxed and with the full k-points, this state lies 2.6 meV per Cu or V atom below parallel spins. In the rougher runs, an opposed order at −2.5 meV per Cu or V atom has a gap in r²SCAN+rVV10 that is 0.14 eV wider than parallel spins'. The list leaves out further states, from −2.4 up.", "Parallel spins gain 15.8 meV per Cu or V atom by a distortion that changes the crystal's symmetry, to which an opposed order led, and the comparison allows for that."]}}